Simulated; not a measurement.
{"formula": "Y2ScSe3", "space_group": "Immm", "property": "orbital make-up of the electronic states", "method": {"name": "r²SCAN, with Löwdin's projections of the states", "program": "our DFT code", "known_error": "In our tests on 61 crystals, our DFT code and VASP agreed within 0.05 eV on a centre and 1 point on a share nine times in ten, but another choice of orbitals often changes a share by 10 to 60% of itself, and typically moves a centre by 0.1 eV, or by 0.3 for an early metal's d and 0.7 for a metal's p."}, "notes": ["Our DFT code projects the states on free atoms' orbitals, made orthogonal by Löwdin's method, and our own script averages over energy, so counts and shares are approximate.", "A shell's centre is the mean energy of the middle 80% of its filled states, over all its element's atoms, and its marks are the means around their 10% and 90% points. Its count includes its share of the bonds, so a formally empty shell has one too.", "Energies are from the Fermi level, and states are counted down to −17 eV. A shell may have gaps between its marks, so its centre is a mean and needn't be a level. Weight in a distant band can pull a mark far out, and the centre too.", "Densities of states are of both spins, and are converged to about 5%, except beside narrow peaks and in dips. Those at the Fermi level are averaged over about 0.1 eV, so beside a steep edge they take in its tail.", "The rest of the states lies in shells that aren't named, such as most elements' outer s, or in no orbital, as between the atoms. Most metals' empty p shells aren't projected on, so their neighbours' counts and shares take in part of that weight.", "The d shells of Y and Sc are wide enough to take in part of the neighbours' states, so their weight in the filled states and at the Fermi level can be too high.", "These states are calculated without spin–orbit coupling, which would split Se 4p."], "values": {"filled_shells": {"Y 4d": {"electrons_per_atom": 2.2, "centre_eV": null, "lower_mark_eV": null, "upper_mark_eV": -0.3}, "Sc 3d": {"electrons_per_atom": 1.9, "centre_eV": -3.02, "lower_mark_eV": null, "upper_mark_eV": -0.2}, "Se 4p": {"electrons_per_atom": 4.6, "centre_eV": -5.3, "lower_mark_eV": -6.6, "upper_mark_eV": -4.3}}, "states_at_the_fermi_level_per_eV_per_atom": 0.53, "mean_states_per_eV_per_atom_in_ranges_from_the_fermi_level": {"−1.5 to 0 eV": 0.31, "−0.3 to 0 eV": 0.49, "0 to 0.3 eV": 0.63, "0 to 1.5 eV": 0.96}, "shares_at_the_fermi_level_percent": {"Y 4d": 49, "Sc 3d": 37, "Se 4p": 7, "the rest": 8}, "states_at_the_fermi_level_per_eV_per_atom_of_its_element": {"Y 4d": 0.78, "Sc 3d": 1.17, "Se 4p": 0.073}}, "structure": {"cell": {"a": 4.002, "b": 5.676, "c": 12.024}, "sites": [["Y", "4i", 0, 0, 0.3295], ["Sc", "2a", 0, 0, 0], ["Se", "2d", 0.5, 0, 0.5], ["Se", "4j", 0.5, 0, 0.1578]], "relaxed_in": "r²SCAN", "starting_structure": "a calculated one from the Alexandria database"}, "ground_state": {"method": "r²SCAN", "program": "our DFT code", "energy_above_hull_meV_per_atom": 26, "magnetic_order": "none"}, "notes_on_the_results": {"notes": ["Part of Y 4d lies far down, among the s bands, which pull its lower mark down to −11.3 eV, and can pull its centre too, which comes out at −3.94 eV, so neither is given as a value.", "Part of Sc 3d lies far down, among the s bands, which pull its lower mark down to −8.3 eV, so that isn't given as a value.", "Within 1.5 eV of the Fermi level the density of states, per eV and atom and averaged over about 0.1 eV, is highest (1.40) at the upper end of that range. Within 1.5 eV of the Fermi level it is lowest (0.13) at the lower end of that range."]}, "run_times": {"this_property": ["Our DFT code, r²SCAN single point with density of states (6 atoms, 9×9×9 k-mesh, 17×17×17 k-mesh for the density of states): 25 s on 16 vCPUs (AMD EPYC)."]}}